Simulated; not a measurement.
{"formula": "K4HgSb2", "space_group": "R-3m", "property": "effective masses", "method": {"name": "r²SCAN+rVV10 without spin–orbit coupling or phonons, as the bare bands' conductivity masses, averaged over each edge's carriers at 300 K", "program": "The DFT code and BoltzTraP2 26.3.1", "known_error": "We have no test on bands as narrow as its holes', whose masses depend strongly on the functional, and whose real carriers often hop as small polarons, while in our tests the electrons' masses of 12 semiconductors were 8% off HSE06's."}, "notes": ["A carrier's mass is the harmonic mean over directions.", "The distance to the next band is the least at one k-point, among the states within 0.1 eV of the edge.", "Spin–orbit coupling on its heavy atoms can change the masses markedly.", "Coordinates of k are in the reciprocal axes of the conventional cell.", "The remaining notes are on the crystal's structure and ground state.", "The gap in r²SCAN+rVV10 is typically 20 to 30% too narrow, by our tests.", "With spin–orbit coupling a gap in r²SCAN+rVV10 is usually too narrow, so it needn't be nearer the real one than the gap without."], "caution": "Some of these results are doubtful; see the notes after them.", "structure": {"cell": {"a": 5.957, "c": 29.637}, "sites": [["K", "6c", 0, 0, 0.2075], ["K", "6c", 0, 0, 0.3845], ["Hg", "3a", 0, 0, 0], ["Sb", "6c", 0, 0, 0.0895]], "relaxed_in": "r²SCAN+rVV10", "starting_structure": "a calculated one from the Open Quantum Materials Database"}, "values": {"electron_mass_mₑ": 0.28, "electron_masses_by_direction_mₑ": {"in the ab plane": 0.35, "along c": 0.2}, "electron_density_of_states_mass_mₑ": 0.28, "effective_density_of_conduction_states_at_300_K_per_cm3": 3.7e+18, "conduction_bottom_at": "Γ", "distance_to_the_next_conduction_band_eV": 1.31, "hole_mass_mₑ": 3.2, "hole_masses_by_direction_mₑ": {"in the ab plane": 2.5, "along c": 6.2}, "hole_density_of_states_mass_mₑ": 9.6, "effective_density_of_valence_states_at_300_K_per_cm3": 7.5e+20, "valence_top_at": "zone-boundary point k = (0, 0.5, 1)", "distance_to_the_next_valence_band_eV": 0.0}, "ground_state": {"method": "r²SCAN+rVV10", "program": "dft", "energy_above_hull_meV_per_atom": 0, "magnetic_order": "none"}, "notes_on_the_results": {"notes": ["With spin–orbit coupling the valence top is at Γ, so the holes' masses may differ from these."]}, "run_times": {"this_property": ["r²SCAN+rVV10 single point with band energies, 2 runs (7 atoms, 32 k-points): 8 s (bands at 28 k-points) and 13 s (bands at 55 k-points) on 4 vCPUs (AMD EPYC).", "r²SCAN+rVV10 single point with band energies, 4 runs (7 atoms, 32 k-points): from 8 s (bands at 180 k-points) to 11 s (bands at 320 k-points) on 16 vCPUs (AMD EPYC), summing to 37 s.", "BoltzTraP2, band interpolation and Boltzmann transport (7 atoms, 3 bands, 479 irreducible k-points): 11 s on 4 vCPUs (Intel Xeon).", "Together these used 12 vCPU-minutes."]}}